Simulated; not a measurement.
{"formula": "In3AsO7", "space_group": "C222_1", "property": "orbital make-up of the electronic states", "method": {"name": "r²SCAN, with Löwdin's projections of the states", "program": "our DFT code", "known_error": "In our tests on 61 crystals, our DFT code and VASP agreed within 0.05 eV on a centre and 1 point on a share nine times in ten, but another choice of orbitals often changes a share by 10 to 60% of itself, and typically moves a centre by 0.1 eV, or by 0.3 for an early metal's d and 0.7 for a metal's p."}, "notes": ["Our DFT code projects the states on free atoms' orbitals, made orthogonal by Löwdin's method, and our own script averages over energy, so counts and shares are approximate.", "A shell's centre is the mean energy of the middle 80% of its filled states, over all its element's atoms, and its marks are the means around their 10% and 90% points. Its count includes its share of the bonds, so a formally empty shell has one too.", "What a shell has below the lowest energy that is counted, as in the 2s bands of N, O and F, is left out, so its count can be short.", "Energies are from the valence-band top, and states are counted down to −12 eV, or −17 for In 5s and As 4s. A shell may have gaps between its marks, so its centre is a mean and needn't be a level. Weight in a distant band can pull a mark far out, and the centre too.", "The shares of the highest filled and the lowest empty state are means over any states that are degenerate with them. Those within 0.3 eV can differ, since a flatter band nearby can outweigh that state.", "The rest of the states lies in shells that aren't named, such as most elements' outer s, or in no orbital, as between the atoms.", "These states are calculated without spin–orbit coupling, which would split In 5p.", "The remaining notes are on the crystal's structure and ground state.", "The gap of an oxide of Zn, Cd, In or tetravalent Sn in r²SCAN is often half the real one."], "values": {"filled_shells": {"In 5s": {"electrons_per_atom": 0.5, "centre_eV": -5.11, "lower_mark_eV": -6.6, "upper_mark_eV": -3.3}, "In 5p": {"electrons_per_atom": 0.7, "centre_eV": -3.43, "lower_mark_eV": -5.5, "upper_mark_eV": -1.7}, "As 4s": {"electrons_per_atom": 0.7, "centre_eV": -9.57, "lower_mark_eV": -11.6, "upper_mark_eV": -6.0}, "As 4p": {"electrons_per_atom": 1.2, "centre_eV": -5.53, "lower_mark_eV": -7.9, "upper_mark_eV": -3.2}, "O 2p": {"electrons_per_atom": 4.9, "centre_eV": -2.62, "lower_mark_eV": -5.7, "upper_mark_eV": -0.7}}, "shares_within_0.3_eV_of_the_valence_band_top_percent": {"O 2p": 97, "the rest": 2}, "shares_within_0.3_eV_of_the_conduction_band_bottom_percent": {"In 5s": 52, "As 4s": 9, "O 2p": 8, "In 5p": 2, "the rest": 29}, "shares_of_the_highest_filled_state_percent": {"O 2p": 98, "the rest": 2}, "shares_of_the_lowest_empty_state_percent": {"In 5s": 57, "As 4s": 10, "O 2p": 2, "the rest": 30}}, "structure": {"cell": {"a": 7.125, "b": 9.996, "c": 7.019}, "sites": [["In", "4a", 0.0196, 0, 0], ["In", "8c", 0.2379, 0.2652, 0.7522], ["As", "4a", 0.5015, 0, 0], ["O", "4b", 0, 0.1286, 0.25], ["O", "4b", 0, 0.5493, 0.25], ["O", "4b", 0, 0.86, 0.25], ["O", "8c", 0.1825, 0.3738, 0.0256], ["O", "8c", 0.1903, 0.3768, 0.4775]], "relaxed_in": "r²SCAN", "starting_structure": "a calculated one from the Alexandria database"}, "ground_state": {"method": "r²SCAN", "program": "our DFT code", "energy_above_hull_meV_per_atom": 25, "magnetic_order": "none"}, "run_times": {"this_property": ["Our DFT code, r²SCAN single point with density of states (22 atoms, 100 k-points, 800-point k-mesh for the density of states): 67 s on 16 vCPUs (AMD EPYC)."]}}